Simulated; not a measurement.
{"formula": "Ta3Zn4", "space_group": "I4/mmm", "property": "optical response and colour of a metal", "method": {"name": "r²SCAN", "program": "dft", "known_error": "In our tests on 21 metals, its reflectance near 633 nm missed the measured one by 4 percentage points in the median, but by 19 to 28 in copper, TiN and AuAl₂, and in an earlier test by 38 in VN."}, "notes": ["The spectrum is that of independent particles, without local fields or spin–orbit coupling. The free electrons' damping isn't calculated, but taken as 0.1 eV. The transitions between bands are smeared by 0.1 eV, and their lifetimes, which would smooth peaks and dips, are left out.", "A reflectance is a flat surface's at normal incidence, and the colour is that of its mirror reflection in daylight. They and ε are means over polarisations. The film is free-standing and has that mean ε, and the sunlight is AM1.5G. The sphere is far smaller than the wavelength, and a value for a range is a mean over photon energy. The dip is the lowest clear local minimum from 390 to 750 nm, and its place is only rough.", "The lowest plasmon is taken as the first energy at which ε₁ rises through zero with an ε₂ under 2, or under 5 if that zero is sharp. The strongest peak of energy loss can lie far higher. Over 8 eV ε₁ often grazes zero, so the plasmon can be many eV wide, and another zero could have counted. Its energy hasn't been tested against measurement."], "values": {"unscreened_plasma_energy_of_free_electrons_eV": 5.21, "least_unscreened_plasma_energy_over_polarisations_eV": 3.36, "polarisation_of_plasmon_and_onset": "across c", "lowest_plasmon_eV": 18.09, "interband_onset_eV": null, "reflectance_percent": {"450 nm": 49, "550 nm": 50, "633 nm": 50, "650 nm": 50}, "permittivity_at_633_nm": {"ε1": 3.3, "ε2": 19}, "dip_in_reflectance": {"wavelength_nm": 410, "reflectance_percent": 46}, "interband_ε2": {"0.5 eV": 64, "0.75 eV": 36, "1 eV": 27, "1.25 eV": 24, "1.5 eV": 20, "2 eV": 18, "3 eV": 16, "5 eV": 12}, "colour_CIELAB": {"L*": 76, "a*": 0, "b*": 1, "C*": 1}, "sunlight_absorbed_by_an_opaque_piece_percent": 42, "daylight_through_a_10_nm_film_percent": 24, "width_of_hyperbolic_range_eV": 0.0, "absorption_of_a_small_sphere_in_water_um2_per_um3": {"400 to 700 nm": 13, "700 to 1350 nm": 6.0}, "mean_interband_ε2_from_800_to_2500_nm": 32}, "structure": {"cell": {"a": 2.82, "c": 27.36}, "sites": [["Ta", "2a", 0, 0, 0], ["Ta", "4e", 0, 0, 0.2933], ["Zn", "4e", 0, 0, 0.1344], ["Zn", "4e", 0, 0, 0.4277]], "relaxed_in": "r²SCAN", "starting_structure": "a calculated one from the Alexandria database"}, "ground_state": {"method": "r²SCAN", "program": "dft", "energy_above_hull_meV_per_atom": 119, "magnetic_order": "none"}, "notes_on_the_results": {"notes": ["The free electrons' plasma energy is 5.21 eV (5.9 across c and 3.4 along c). The plasmon is given for light polarised across c, where the crystal conducts best. That polarisation's ε₁ first rises through zero at 1.66 eV, but with an ε₂ of 19 that is too damped to count as a plasmon. The lowest zero that is sharp, or has little loss, is the plasmon at 18.09 eV.", "Up to 8 eV, the mean ε₂ of the transitions between bands has a local peak of 20 at 3.6 eV. For light polarised across c, the ε₂ of the transitions between bands is already over 1 at 0.3 eV, the lowest energy that is looked at, so no onset is given. A clear window, in which it stays under 1 just above the plasmon, is looked for only where the plasmon lies under 5 eV.", "The absorption of a small sphere of it in water has no strong, clear peak between 0.5 and 5 eV, but rises to 41 μm² per μm³ by 5 eV. The sphere's plasmon needs ε₁ near −3.5 and a small ε₂.", "From 3.67 eV to 3.96 eV, ε₁ is negative for one polarisation and positive for another, and that is the widest of several such stretches. But to count as hyperbolic it has to be larger in size than ε₂ in both, and no such range is 0.05 eV wide. Within that stretch it comes nearest at 3.75 eV, where ε is 0.43 + 21i across c and −0.31 + 16i along c."]}, "run_times": {"this_property": ["r²SCAN single point with independent-particle optics (7 atoms, 512 k-points, 256-point k-mesh for the optics, 94 bands, k·p interpolation between the k-points): 73 s on 4 vCPUs (Intel Xeon)."]}}